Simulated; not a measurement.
{"title": "A matched pair for the selective deposition of Ru: Ru(dmbd)(CO)₃, with no inhibitor, on Co(0001) and on SiOCH", "precursor": "Ru(dmbd)(CO)₃ [tricarbonyl(2,3-dimethylbutadiene)ruthenium]", "co-reactant": "H₂ [hydrogen]", "series": ["Selective deposition: Ru(dmbd)(CO)₃ [tricarbonyl(2,3-dimethylbutadiene)ruthenium], with no inhibitor, on two surfaces. The first is each member in turn, and the second is methylated amorphous SiO₂ (a model of SiOCH), with 2.8 Si–CH₃ and 1.4 OH per nm²"], "method": "Plane-wave PAW DFT, on periodic slabs. Learned potentials quenched any glass and proposed the poses and paths, and r²SCAN+rVV10 refined the lowest, so it gives the structures, bond lengths and charges. The other functionals' energies are single points on those structures, with hybrids only where the slab has a gap. A lower pose or path may exist, and only a few sorts of first reaction were searched.", "known_errors": "Such calculations failed our test of whether they predict a measured selectivity. A kinetic rule, which we fixed beforehand, turned their energies into a call of growth on one surface, on the other, or with no selectivity. It was right for 22 of 50 published cases (44%), where always saying “no selectivity” is right for 25. Of the 25 selective cases it got 6 and had 3 backwards, and it called 9 of the other 25 selective. Where all the functionals agreed it was right for 19 of 38. On 24 further cases it got 11, as does that same guess. This tests the slabs, the energies and that rule together, and says nothing of any one energy's accuracy. The simpler comparisons of rates that are given here weren't tested themselves, and neither they nor the methods' agreement should be read as a forecast of whether or where a film grows. Each surface is one small, ideal patch, which is taken to stay as it is. A rate is that of the most reactive site that was found, however scarce, so a face with few such sites can seem as reactive as one with many. Steps, grain boundaries, dirt, later reactions, the precursor's decomposition in the gas and the growth of nuclei are left out, so a ratio of first steps' rates isn't a film's selectivity. This method's transition states missed our check against measurements: r²SCAN+rVV10 put 18 of 19, mostly of small molecules on silicon and metals, lower against the gas than experiments do, and was off by 0.38 eV on average (76% of their mean size, or 3.7 decades in a rate at 250 °C), and rev-vdW-DF2 by 0.30 eV (59%). A second check judged r²SCAN+rVV10's mean errors by pass marks that we fixed beforehand. Its measurements are mostly of small molecules, and its desorptions mostly of weakly bound ones, near 200 K. The 55 free-energy barriers to desorption from metals were 22% off, mostly too high, which passes, but is no better than guessing one value for all (rev-vdW-DF2 was 30% off, mostly too low, and misses). Without Au and Ag r²SCAN+rVV10's error is 32%, which would miss. The 31 on bare oxides and graphite were 18% off, which passes (rev-vdW-DF2 was 29% off, and misses). The 20 prefactors of desorption were 1.5 decades off, mostly too high, which only just passes, but is no better than guessing one value for all. The 16 free-energy barriers to a first reaction on metals were 26% off, mostly too low, which misses (rev-vdW-DF2 was 26% off, mostly too low, and misses). The 14 free-energy barriers to a layer's decomposition on metals were 51% off, mostly too high, which misses, and is no better than guessing one value for all (rev-vdW-DF2 was 50% off, and misses). The worst was four times too high, in a perfect layer that left its fragments no free site, and 3 more layers gave no value. The 10 chances that a precursor reacts at a collision were 4.2 decades off, too high in 8, which misses, and is no better than guessing one value for all (rev-vdW-DF2 was 4.0 decades off, too high in 8, and misses). About half of those references are our estimates from the dose that saturates a face, whereas the calculation is for its best site. The 12 chances that H₂ or CH₄ reacts at a collision with a metal were 1.6 decades off, too high in 12, which passes (rev-vdW-DF2 was 1.0 decades off, too high in 10, and passes). The 43 full layers' densities were 27% off, which misses. On metals the outcome was right for 42 of 43 molecules that react on heating, and 18 of 27 that leave whole, which misses. Another 5 of its slowest cases hadn't ended. No rate was checked for a precursor of Mo, Ru or Hf, on a native oxide, or for any precursor on a layer. The SiOCH slab may not be in its lowest form. ", "definitions": "Energies are electronic ones, in eV, with no zero-point term. A binding energy, a top and a reaction energy count from the surface and the molecule apart, and are negative where they lie lower. A reaction's top is its highest saddle, or what stands in for one, and its products may lie higher still. Its barrier is that top above the whole molecule's bound state, as it's given. No barrier was searched between that state and the gas or a path's start, so the desorption barrier is taken as the binding's size. A reaction's values are those of the site where its path was followed, and its product may lie lower at another. A table of the fastest reaction's rates takes each method's own fastest at each temperature. A star marks what is bound to the surface, and ·H a molecule or ligand that has taken up a hydrogen.", "rates": {"about": "Rates are by transition-state theory, from each named method's energies on r²SCAN+rVV10's structures, with a value for each temperature. The spread is the range of the methods' logarithms. rev-vdW-DF2 and optB88-vdW are close kin, so their agreement shows little. Gases are ideal, with their translation, rigid rotation, symmetry number and spin. Calculated vibrations are r²SCAN+rVV10's harmonic ones, of the whole molecule and of the surface's light atoms that it engages. A small imaginary one counts as real, and any under 50 cm⁻¹ is raised to that. Estimated vibrations come from a rule of ours, which turns a gas's rigid motions into soft vibrations and is fitted to calculated ones, so their prefactors are only typical ones. On 919 calculated states, most of them outside that fit, it misses the free energy's thermal part by 12% on average (about 13-fold in a rate at 280 °C), and by far more with bulky ligands, so it's shifted to match a like calculated state where there is one. Where H₂ meets a precursor's fragment, the estimate for a top or an added product is instead the median of the like calculated ones, which misses those by 7% on average. Every site is taken to cover 0.2 nm², to match the calculated one, to ignore its neighbours and to trap each molecule that strikes it while it's empty. Desorption follows from that by detailed balance. “At once” marks a constant over kT/h, about 10¹³ s⁻¹, where this theory fails and no spread is given. A reaction's rate is how fast an unreacted site is converted for good, if that were its only reaction. A product can fall back until its by-product leaves, or until a further step uses it up, which is assumed to take a second. Only the time that a site spends unreacted is counted, so a rate can exceed that step's. An H atom that splits off an arriving molecule on a metal is assumed not to return. The rate includes the wait for a molecule, so it can't exceed the collisions, and methods that all reach that limit may still differ on the barrier. Tunnelling, other conformers and a weakly bound molecule's free gliding are left out, so the spread isn't the whole error. These are single steps on an ideal face, and not rates of growth.", "celsius": [150, 250, 350], "pressures_Pa": {"precursor": 10, "co-reactant": 100}}, "surfaces": {"Co(0001)": {"is": "bare Co(0001)", "work_function_eV": {"r²SCAN+rVV10": 5.11}}, "SiOCH": {"is": "methylated amorphous SiO₂ (a model of SiOCH), with 2.8 Si–CH₃ and 1.4 OH per nm²", "note": "This is one patch of 1.5 nm² of one glass, whose sites differ from each other and from other patches'. It has strained small rings, and hollows about 5 Å deep. Its methyls are all on top, where a real low-k film also has them inside, and often pores.", "slab's_band_edges_from_the_vacuum_eV": {"r²SCAN+rVV10": {"highest_filled": -7.73, "lowest_empty": -1.43}, "HSE06-D3(BJ)": {"highest_filled": -8.57, "lowest_empty": -1.24}}}}, "precursor_on_the_clean_surfaces": {"Co(0001)": {"cell": "0.84 nm², 64 atoms before the gas, 3×3 k-points and 540 eV", "whole_molecule": {"held_by": "7 bonds between its C and the face's Co, 3 bonds between its Ru and the face's Co and 3 bonds between its O and the face's Co", "shortest_distances_Å": {"its C to the face's Co": 1.86, "its Ru to the face's Co": 2.54, "its O to the face's Co": 2.15}, "its_most_stretched_bond": "Ru–C, by 13%", "bader_charge_of_the_bound_molecule_e": -1.45, "binding_energy_eV": {"r²SCAN+rVV10": -2.81, "rev-vdW-DF2": -2.55, "optB88-vdW": -2.42, "spread": "0.39 eV (14%)"}, "vibrations": "calculated", "desorption": {"log10_prefactor_per_second_at_250_C": 20.1, "log10_rate_constant_per_second": {"r²SCAN+rVV10": [-13.2, -6.9, -2.6], "rev-vdW-DF2": [-10.1, -4.3, -0.4], "optB88-vdW": [-8.5, -3.0, 0.6], "spread": [4.7, 3.9, 3.2]}}}, "fastest_reaction_by_r²SCAN+rVV10_at_250_C": {"equation": "Ru(dmbd)(CO)₃ → C₉H₉O₃Ru* + H*, by C–H scission", "doubts": ["Some of these results are doubtful; see the notes after them."], "sort": "scission of one of its C–H bonds", "lengths_at_its_top_Å": {"C–H, parting": 1.67}, "bader_charge_of_the_gas's_atoms_at_its_end_e": -1.7, "barrier_eV": {"r²SCAN+rVV10": 0.57, "rev-vdW-DF2": 0.51, "optB88-vdW": 0.56, "spread": "0.06 eV (11%)"}, "top_eV": {"r²SCAN+rVV10": -2.24, "rev-vdW-DF2": -2.03, "optB88-vdW": -1.86, "spread": "0.38 eV (17%)"}, "reaction_energy_eV": {"r²SCAN+rVV10": -2.87, "rev-vdW-DF2": -2.51, "optB88-vdW": -2.35, "spread": "0.52 eV (18%)"}, "vibrations": "calculated and estimated", "log10_prefactor_per_second_at_250_C": 13.3, "notes_on_the_results": {"doubts": ["By r²SCAN+rVV10 at 250 °C its H could return within a second, so its rate holds only if that H is carried off.", "On its path the molecule comes near its periodic image, so the values include that contact."]}}, "log10_rate_of_the_fastest_reaction_per_site_per_second": {"r²SCAN+rVV10": [4.2, 4.1, 4.1], "rev-vdW-DF2": [4.2, 4.1, 4.1], "optB88-vdW": [4.2, 4.1, 4.1], "spread": [0.0, 0.0, 0.0]}, "other_reactions": [{"equation": "Ru(dmbd)(CO)₃ → Ru(dmbd)(CO)₂* + CO*", "doubts": ["Some of these results are doubtful; see the notes after them."], "r²SCAN+rVV10": {"top_eV": -2.72, "reaction_energy_eV": -3.27}, "notes_on_the_results": {"doubts": ["Its reaction energy is that of a lower form of the product, to which no way was calculated."]}}, {"equation": "Ru(dmbd)(CO)₃ → Ru(CO)₃* + dmbd*", "doubts": ["Some of these results are doubtful; see the notes after them."], "r²SCAN+rVV10": {"reaction_energy_eV": -3.05}, "notes_on_the_results": {"doubts": ["No path was found.", "On its path the molecule comes near its periodic image, so the values include that contact."]}}]}, "SiOCH": {"cell": "1.45 nm², 109 atoms before the gas, 1×1 k-points and 540 eV", "whole_molecule": {"held_by": "1 hydrogen bond between its O and the face's H", "shortest_distances_Å": {"its O to the face's H": 2.14}, "bader_charge_of_the_bound_molecule_e": 0.0, "binding_energy_eV": {"r²SCAN+rVV10": -0.69, "rev-vdW-DF2": -0.59, "optB88-vdW": -0.89, "HSE06-D3(BJ)": -0.77, "ωB97M-V": -0.72, "spread": "0.30 eV (43%)"}, "vibrations": "calculated", "desorption": {"log10_rate_constant_per_second": {"r²SCAN+rVV10": [11.8, "at once", "at once"], "rev-vdW-DF2": [12.9, "at once", "at once"], "optB88-vdW": [9.3, 11.1, 12.3], "HSE06-D3(BJ)": [10.8, 12.3, "at once"], "ωB97M-V": [11.3, 12.7, "at once"], "spread": [3.6, null, null]}}}, "fastest_reaction_by_r²SCAN+rVV10_at_250_C": {"equation": "O–H* + Ru(dmbd)(CO)₃ → O–Ru(CO)₃(dmbd·H)*", "doubts": ["Some of these results are doubtful; see the notes after them."], "sort": "addition of the face's O–H to its dmbd ligand and its Ru", "lengths_at_its_top_Å": {"O–H, parting": 1.56, "H–C, forming": 1.22, "Ru–O, forming": 2.97}, "bader_charge_of_the_gas's_atoms_at_its_end_e": 0.7, "barrier_eV": {"r²SCAN+rVV10": 1.22, "rev-vdW-DF2": 1.19, "optB88-vdW": 1.19, "HSE06-D3(BJ)": 1.28, "ωB97M-V": 1.23, "spread": "0.09 eV (7%)"}, "top_eV": {"r²SCAN+rVV10": 0.53, "rev-vdW-DF2": 0.6, "optB88-vdW": 0.3, "HSE06-D3(BJ)": 0.51, "ωB97M-V": 0.5, "spread": "0.30 eV (57%)"}, "reaction_energy_eV": {"r²SCAN+rVV10": -0.7, "rev-vdW-DF2": -0.55, "optB88-vdW": -0.91, "HSE06-D3(BJ)": -0.66, "ωB97M-V": -0.73, "spread": "0.36 eV (51%)"}, "vibrations": "calculated", "log10_prefactor_per_second_at_250_C": 12.1, "notes_on_the_results": {"doubts": ["By r²SCAN+rVV10 at 250 °C its product mostly falls back, so its rate rests on the assumed further step, and would be higher if that is quicker.", "A path with a saddle 0.34 eV lower was passed over, for its poorer product or its other stages."]}}, "log10_rate_of_the_fastest_reaction_per_site_per_second": {"r²SCAN+rVV10": [-9.1, -9.5, -9.6], "rev-vdW-DF2": [-10.1, -10.9, -9.9], "optB88-vdW": [-6.3, -7.4, -7.6], "HSE06-D3(BJ)": [-9.0, -9.9, -9.7], "ωB97M-V": [-8.7, -9.1, -9.5], "spread": [3.8, 3.5, 2.3]}, "other_reactions": [{"equation": "Ru(dmbd)(CO)₃ → Ru(dmbd)(CO)₂* + CO", "r²SCAN+rVV10": {"top_eV": 0.94, "reaction_energy_with_the_by_product_in_the_gas_eV": 1.06}}]}}, "co_reactant_on_the_clean_surface": {"Co(0001)": {"cell": "0.84 nm², 64 atoms before the gas, 3×3 k-points and 510 eV", "whole_molecule": {"held_by": "2 bonds between its H and the face's Co", "shortest_distances_Å": {"its H to the face's Co": 1.62}, "its_most_stretched_bond": "H–H, by 18%", "bader_charge_of_the_bound_molecule_e": -0.08, "binding_energy_eV": {"r²SCAN+rVV10": -0.34, "rev-vdW-DF2": -0.27, "optB88-vdW": -0.21, "spread": "0.13 eV (38%)"}, "vibrations": "calculated", "desorption": {"log10_prefactor_per_second_at_250_C": 14.1, "log10_rate_constant_per_second": {"r²SCAN+rVV10": [10.8, 11.4, 11.9], "rev-vdW-DF2": [11.6, 12.1, 12.4], "optB88-vdW": [12.4, 12.7, 12.9], "spread": [1.6, 1.3, 1.0]}}}, "fastest_reaction_by_r²SCAN+rVV10_at_250_C": {"equation": "H₂ → H* + H*", "doubts": ["Some of these results are doubtful; see the notes after them."], "sort": "scission of its H–H bond", "lengths_at_its_top_Å": {"H–H, parting": 1.14}, "bader_charge_of_the_gas's_atoms_at_its_end_e": -0.71, "barrier_eV": {"r²SCAN+rVV10": 0.06, "rev-vdW-DF2": 0.06, "optB88-vdW": 0.09, "spread": "0.03 eV"}, "top_eV": {"r²SCAN+rVV10": -0.27, "rev-vdW-DF2": -0.21, "optB88-vdW": -0.11, "spread": "0.16 eV (59%)"}, "reaction_energy_eV": {"r²SCAN+rVV10": -1.28, "rev-vdW-DF2": -0.98, "optB88-vdW": -0.89, "spread": "0.39 eV (30%)"}, "vibrations": "calculated", "notes_on_the_results": {"doubts": ["By r²SCAN+rVV10 at 250 °C its H could return within a second, so its rate holds only if that H is carried off."]}}, "log10_rate_of_the_fastest_reaction_per_site_per_second": {"r²SCAN+rVV10": [6.3, 6.2, 6.2], "rev-vdW-DF2": [6.2, 6.2, 6.1], "optB88-vdW": [6.1, 6.0, 5.9], "spread": [0.2, 0.2, 0.3]}}}, "co_reactant_on_what_the_precursor_leaves_at_250_C": {"SiOCH": {"the_fragment": "It's the product of O–H* + Ru(dmbd)(CO)₃ → O–Ru(CO)₃(dmbd·H)*. The fragment is taken as given. By r²SCAN+rVV10 at 250 °C and 10 Pa it forms at 10^-7.8 s⁻¹ for each site, and falls back at 10^1.6 s⁻¹. ·H₂ marks a ligand that has taken up two hydrogens. An atom that is called the face's may be the fragment's.", "cell": "1.45 nm², 132 atoms before the gas, 1×1 k-points and 540 eV", "whole_molecule": {"held_by": "no bond or hydrogen bond, going by distances", "shortest_distances_Å": {"its H to the face's O": 2.68}, "bader_charge_of_the_bound_molecule_e": 0.0, "binding_energy_eV": {"r²SCAN+rVV10": -0.07, "rev-vdW-DF2": -0.08, "optB88-vdW": -0.1, "HSE06-D3(BJ)": -0.08, "ωB97M-V": -0.08, "spread": "0.03 eV"}, "vibrations": "calculated", "desorption": {"log10_prefactor_per_second_at_250_C": 12.6, "log10_rate_constant_per_second": {"r²SCAN+rVV10": [12.8, 12.8, 12.7], "rev-vdW-DF2": [12.7, 12.7, 12.7], "optB88-vdW": [12.4, 12.5, 12.5], "HSE06-D3(BJ)": [12.7, 12.7, 12.6], "ωB97M-V": [12.7, 12.7, 12.7], "spread": [0.4, 0.3, 0.2]}}}, "fastest_reaction_by_r²SCAN+rVV10_at_250_C": {"equation": "Ru(CO)₃(dmbd·H)* + H₂ → RuH(CO)₃* + dmbd·H₂", "doubts": ["Some of these results are doubtful; see the notes after them."], "sort": "transfer of its hydrogen to the fragment's dmbd·H", "lengths_at_its_top_Å": {"H–H, parting": 1.06, "H–C, forming": 1.55, "Ru–H, forming": 1.7}, "barrier_eV": {"r²SCAN+rVV10": 1.05, "rev-vdW-DF2": 1.06, "optB88-vdW": 1.09, "HSE06-D3(BJ)": 0.91, "ωB97M-V": 1.07, "spread": "0.18 eV (17%)"}, "top_eV": {"r²SCAN+rVV10": 0.98, "rev-vdW-DF2": 0.98, "optB88-vdW": 0.98, "HSE06-D3(BJ)": 0.82, "ωB97M-V": 0.99, "spread": "0.17 eV (17%)"}, "reaction_energy_with_the_by_product_in_the_gas_eV": {"r²SCAN+rVV10": 0.89, "rev-vdW-DF2": 0.85, "optB88-vdW": 1.04, "HSE06-D3(BJ)": 0.66, "ωB97M-V": 0.86, "spread": "0.38 eV (43%)"}, "the_same_with_the_product_settled_to_a_lower_form_which_the_rates_do_not_use_eV": {"r²SCAN+rVV10": 0.75, "rev-vdW-DF2": 0.75, "optB88-vdW": 0.87, "HSE06-D3(BJ)": 0.5, "ωB97M-V": 0.71, "spread": "0.37 eV (49%)"}, "desorption_barrier_of_the_by_product_eV": {"r²SCAN+rVV10": 0.79, "rev-vdW-DF2": 0.71, "optB88-vdW": 0.96, "HSE06-D3(BJ)": 0.74, "ωB97M-V": 0.87, "spread": "0.25 eV (32%)"}, "vibrations": "calculated", "log10_prefactor_per_second_at_250_C": 11.5, "notes_on_the_results": {"doubts": ["A stretch of its way has no located saddle, and a higher one may lie there."]}}, "log10_rate_of_the_fastest_reaction_per_site_per_second": {"r²SCAN+rVV10": [-7.3, -4.9, -3.1], "rev-vdW-DF2": [-7.3, -4.8, -2.8], "optB88-vdW": [-6.9, -4.2, -2.4], "HSE06-D3(BJ)": [-5.4, -3.5, -2.1], "ωB97M-V": [-5.7, -3.1, -1.3], "spread": [1.9, 1.8, 1.8]}, "other_reactions": [{"equation": "Ru(CO)₃(dmbd·H)* + H₂ → RuH(CO)₃(dmbd·H)* + H*, with that H on an atom that held the fragment", "r²SCAN+rVV10": {"top_eV": 1.14, "reaction_energy_eV": 0.38}, "notes_on_the_results": {"doubts": ["At 250 °C its product mostly falls back."]}}, {"equation": "Ru(CO)₃(dmbd·H)* + H₂ → Ru(CO)₂(dmbd·H)(H₂)* + CO", "doubts": ["Some of these results are doubtful; see the notes after them."], "r²SCAN+rVV10": {"top_eV": 1.34, "reaction_energy_with_the_by_product_in_the_gas_eV": 1.06}, "notes_on_the_results": {"doubts": ["Its saddle is very loose, or another motion's."]}}]}}, "comparison": {"about": "These are calculated steps on ideal slabs, and no forecast of whether or where a film grows, even where the methods agree. A rule that we built on such steps called 22 of 50 published cases of selective deposition rightly (44%), where always saying “no selectivity” gets 25. What follows comes from the same states as the rates above. The precursor's uptake is how often an empty site gains it for at least a second. Where the bound molecule stays that long, every collision is assumed to count, less any that a calculated saddle before that state turns back. Otherwise it's the collisions times the chance of its likeliest reaction that leaves its central atom there. It has a range where a product can fall back or carry that atom off, or where the whole molecule, if it ignored its neighbours, would fill most sites but leaves within a second, as the further step that uses that state up takes a second or no time. Where r²SCAN+rVV10 has a by-product leave within that second, its calculated exit is the further step, and gives no range.", "log10_of_the_precursor's_uptake_on_Co(0001)_over_that_on_SiOCH": {"r²SCAN+rVV10": [13.3, "12.0 to 13.6", "11.1 to 13.7"], "rev-vdW-DF2": [14.3, "12.6 to 15.0", "11.6 to 14.0"], "optB88-vdW": [10.5, "9.7 to 11.5", "9.2 to 11.7"], "spread": [3.8, 3.5, 2.4]}, "at_250_C": "By r²SCAN+rVV10, on Co(0001) the precursor binds by 2.8 eV and stays, and is assumed to be taken up at every collision, which is an upper limit, as any barrier on its way in is left out. On SiOCH the precursor is taken up by reacting (O–H* + Ru(dmbd)(CO)₃ → O–Ru(CO)₃(dmbd·H)*), at about 10^-9 s⁻¹, or at about 10^-8 s⁻¹ if that product, which can fall back, is used up at once. On SiOCH that reaction may have an easier way than the one that is given, so the rate may be too low. Its calculated uptake is at least tenfold faster on Co(0001) by all 3 methods."}}